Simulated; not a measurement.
{"formula": "NH4In(C2O4)2·2H2O", "space_group": "P6_222", "property": "Pockels effect", "method": {"name": "r²SCAN perturbation theory for χ⁽²⁾, the Raman tensors and the Born charges, and r²SCAN+rVV10 finite displacements for the vibrations at Γ, in a clamped cell at 0 K and at low optical frequency", "program": "The DFT code, with our own scripts for combining those by Veithen, Gonze and Ghosez's formula", "known_error": "The error of these figures isn't known, since our tests against measurement counted no such run."}, "notes": ["The groups that contain hydrogen are held in one orientation here. In a real crystal such groups often turn or are disordered, which can average their share of the effect away.", "The remaining notes are on the crystal's structure and ground state.", "The gap in r²SCAN+rVV10 is typically 20 to 30% too narrow, by our tests."], "values": {"largest_r_pm_per_V": null, "largest_n3r_pm_per_V": null, "largest_n3r_over_the_permittivity_along_the_field_pm_per_V": null}, "structure": {"cell": {"a": 8.958, "c": 11.408}, "sites": [["N", "3a", 0, 0, 0], ["H", "12k", 0.026, 0.1038, 0.281], ["H", "12k", 0.0997, 0.3585, 0.1787], ["In", "3c", 0.5, 0, 0], ["C", "6j", 0.2103, 0.4206, 0.5], ["C", "6j", 0.3099, 0.6198, 0.5], ["O", "6h", 0.2445, 0, 0.5], ["O", "12k", 0.0772, 0.3454, 0.5614], ["O", "12k", 0.2435, 0.5516, 0.7769]], "relaxed_in": "r²SCAN+rVV10", "starting_structure": "a calculated one from the Materials Project"}, "ground_state": {"method": "r²SCAN+rVV10", "program": "dft", "energy_above_hull_meV_per_atom": 42, "magnetic_order": "none"}, "notes_on_the_results": {"notes": ["This run failed a check, so its figures are only in these notes, as calculated, and aren't given as values. The clamped permittivity, which follows the same vibrations, rests on a polar vibration so soft, at 99 cm⁻¹, that a small error in the forces would change it by more than a fifth. That vibration's kinetic energy is 44% H, 34% O and 21% N.", "The electrons' response keeps r²SCAN's own gap, which is about 4.0 eV on its k-mesh, though a mesh can miss the band edges. The cell is clamped, as above its acoustic resonances, so the part that a piezoelectric strain adds is left out.", "r in pm/V, with its electrons' and its ions' parts in brackets, and x along a and z along c: r₄₁ = −0.20 (0.00, −0.20), and symmetry gives the rest.", "The largest coefficient for any polarisation of the light and direction of the field is 0.20 pm/V, for light polarised at θ = 45° from z, at any φ, and a field at θ = 90° and at the light's φ plus 90°. The clamped permittivity along that field is 5.29.", "Of that coefficient, taken as positive, the electrons give 0.00 pm/V and the ions +0.20. The ions' largest parts come from the vibrations at 113 cm⁻¹ (+0.44 pm/V, with its kinetic energy 77% on O), 185 cm⁻¹ (−0.44 pm/V, with 80% on O) and 223 cm⁻¹ (−0.32 pm/V, with 60% on O, 24% on In and 15% on C). An assumed error of 0.06 eV/Å² in the force constants could change the largest r by about 0.15 pm/V.", "The electrons' refractive index n at low frequency is 1.529 for light polarised across c and 1.488 along it. A field E changes the refractive index n by −n³rE/2.", "The product n³r reaches 0.70 pm/V, for about the same light and field as r.", "The ratio of n³r to the clamped permittivity along the field reaches 0.13 pm/V, for about the same light and field as r."]}, "run_times": {"this_property": ["r²SCAN DFPT Raman tensors and χ⁽²⁾ with their ground state (72 atoms, 2×2×2 k-mesh, further k-points of its own for the field's response): 3.6 min on 16 vCPUs (Intel Xeon).", "r²SCAN+rVV10 finite-difference Γ-point phonons with their ground state (72 atoms, 18 k-points): 12 min on 16 vCPUs (Intel Xeon).", "r²SCAN DFPT permittivity and Born charges with their ground state (72 atoms, 18 k-points, further k-points of its own for the field's response): 48 s on 16 vCPUs (Intel Xeon).", "Together these used 4.4 vCPU-hours."]}}